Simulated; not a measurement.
{"formula": "Ba3PdAl10O20", "space_group": "C2/m", "property": "shifts of the vibrations at Γ with pressure", "method": {"name": "harmonic modes at Γ, from force constants by perturbation theory in r²SCAN, in cells with 2% less and more volume, with the shape and atoms relaxed", "program": "The DFT code, with our own scripts for the modes and their slopes", "known_error": "In our tests on 14 insulators without moments, half of 62 measured slopes, all under 10 cm⁻¹ per GPa, were met within 0.4, and nine in ten within 1.1."}, "notes": ["A Grüneisen parameter is −d ln ν/d ln V, and a slope is that times the frequency over the bulk modulus, both at zero pressure and 0 K.", "In our tests, two codes' Grüneisen parameters differed by up to 0.15 for lines above 170 cm⁻¹, and mostly by up to 0.4 for those from 90 to 150, and none under 90 was compared. For a line near 90 cm⁻¹ that pressure softens fast, they were −5.9 and −4.4.", "Polar modes are taken at their transverse frequencies.", "The cell's angles change too, so the axes' changes needn't add up to the volume's.", "The remaining notes are on the crystal's structure and ground state.", "In our tests on compounds of Rh, Ir, Pd, Pt or Au with oxygen or a halogen, the gap in r²SCAN was typically 30 to 50% narrower than HSE06's, which may itself be too wide."], "structure": {"cell": {"a": 15.597, "b": 11.328, "c": 5.031, "beta": 107.85}, "sites": [["Ba", "2a", 0, 0, 0], ["Ba", "4i", 0.2773, 0, 0.2553], ["Pd", "2b", 0, 0.5, 0], ["Al", "4h", 0, 0.3651, 0.5], ["Al", "8j", 0.1357, 0.287, 0.1647], ["Al", "8j", 0.147, 0.14, 0.6605], ["O", "4i", 0.1066, 0, 0.5331], ["O", "4i", 0.436, 0, 0.5967], ["O", "8j", 0.0702, 0.3753, 0.8817], ["O", "8j", 0.0855, 0.2553, 0.4344], ["O", "8j", 0.138, 0.1518, 0.999], ["O", "8j", 0.2387, 0.3563, 0.3085]], "relaxed_in": "r²SCAN", "starting_structure": "a guess, made by putting other elements into another crystal's structure, and relaxing or resizing it with learned potentials"}, "values": {"highest_mode_slope_cm-1_per_GPa": 5.3, "highest_mode_gruneisen_parameter": 0.75, "least_gruneisen_parameter_of_modes_from_50_cm-1": -0.2, "modes": [{"frequency_cm-1": 68, "symmetry": "Au", "allowed_in": "infrared", "gruneisen_parameter": -0.2, "slope_cm-1_per_GPa": -0.1, "kinetic_energy_and_motion": "Ba 84%"}, {"frequency_cm-1": 73, "symmetry": "Ag", "allowed_in": "Raman", "gruneisen_parameter": 3.2, "slope_cm-1_per_GPa": 1.8, "kinetic_energy_and_motion": "Ba 98%"}, {"frequency_cm-1": 79, "symmetry": "Bg", "allowed_in": "Raman", "gruneisen_parameter": 1.0, "slope_cm-1_per_GPa": 0.6, "kinetic_energy_and_motion": "Ba 88%"}, {"frequency_cm-1": 80, "symmetry": "Bu", "allowed_in": "infrared", "gruneisen_parameter": 3.3, "slope_cm-1_per_GPa": 2.0, "kinetic_energy_and_motion": "Ba 95%"}, {"frequency_cm-1": 85, "symmetry": "Bu", "allowed_in": "infrared", "gruneisen_parameter": 3.5, "slope_cm-1_per_GPa": 2.2, "kinetic_energy_and_motion": "Ba 63%, O 19%"}, {"frequency_cm-1": 101, "symmetry": "Au", "allowed_in": "infrared", "gruneisen_parameter": 2.0, "slope_cm-1_per_GPa": 1.5, "kinetic_energy_and_motion": "Ba 58%, O 24%"}, {"frequency_cm-1": 107, "symmetry": "Bu", "allowed_in": "infrared", "gruneisen_parameter": 0.3, "slope_cm-1_per_GPa": 0.2, "kinetic_energy_and_motion": "Ba 58%, O 21%"}, {"frequency_cm-1": 120, "symmetry": "Ag", "allowed_in": "Raman", "gruneisen_parameter": 1.7, "slope_cm-1_per_GPa": 1.5, "kinetic_energy_and_motion": "Ba 93%"}, {"frequency_cm-1": 135, "symmetry": "Bu", "allowed_in": "infrared", "gruneisen_parameter": 1.1, "slope_cm-1_per_GPa": 1.1, "kinetic_energy_and_motion": "O 39%, Ba 31%, Al 18%"}, {"frequency_cm-1": 149, "symmetry": "Au", "allowed_in": "infrared", "gruneisen_parameter": 1.1, "slope_cm-1_per_GPa": 1.3, "kinetic_energy_and_motion": "O 58%, Al 20%"}, {"frequency_cm-1": 152, "symmetry": "Bu", "allowed_in": "infrared", "gruneisen_parameter": 1.9, "slope_cm-1_per_GPa": 2.2, "kinetic_energy_and_motion": "Ba 50%, O 30%"}, {"frequency_cm-1": 155, "symmetry": "Ag", "allowed_in": "Raman", "gruneisen_parameter": 1.1, "slope_cm-1_per_GPa": 1.3, "kinetic_energy_and_motion": "O 67%, Al 32%"}, {"frequency_cm-1": 165, "symmetry": "Au", "allowed_in": "infrared", "gruneisen_parameter": 0.8, "slope_cm-1_per_GPa": 1.0, "kinetic_energy_and_motion": "O 52%, Al 42%"}, {"frequency_cm-1": 174, "symmetry": "Bg", "allowed_in": "Raman", "gruneisen_parameter": 0.95, "slope_cm-1_per_GPa": 1.2, "kinetic_energy_and_motion": "O 78%, Al 17%"}, {"frequency_cm-1": 177, "symmetry": "Bg", "allowed_in": "Raman", "gruneisen_parameter": 0.57, "slope_cm-1_per_GPa": 0.8, "kinetic_energy_and_motion": "O 70%, Al 26%"}, {"frequency_cm-1": 182, "symmetry": "Bu", "allowed_in": "infrared", "gruneisen_parameter": 1.71, "slope_cm-1_per_GPa": 2.4, "kinetic_energy_and_motion": "O 42%, Al 23%, Ba 20%"}, {"frequency_cm-1": 183, "symmetry": "Ag", "allowed_in": "Raman", "gruneisen_parameter": 0.83, "slope_cm-1_per_GPa": 1.1, "kinetic_energy_and_motion": "O 81%, Al 18%"}, {"frequency_cm-1": 195, "symmetry": "Bg", "allowed_in": "Raman", "gruneisen_parameter": 1.05, "slope_cm-1_per_GPa": 1.6, "kinetic_energy_and_motion": "O 60%, Al 38%"}, {"frequency_cm-1": 207, "symmetry": "Au", "allowed_in": "infrared", "gruneisen_parameter": 0.24, "slope_cm-1_per_GPa": 0.4, "kinetic_energy_and_motion": "O 69%, Al 26%"}, {"frequency_cm-1": 213, "symmetry": "Bu", "allowed_in": "infrared", "gruneisen_parameter": -0.08, "slope_cm-1_per_GPa": -0.1, "kinetic_energy_and_motion": "O 66%, Pd 27%"}, {"frequency_cm-1": 213, "symmetry": "Ag", "allowed_in": "Raman", "gruneisen_parameter": 0.86, "slope_cm-1_per_GPa": 1.4, "kinetic_energy_and_motion": "O 59%, Al 37%"}, {"frequency_cm-1": 217, "symmetry": "Bg", "allowed_in": "Raman", "gruneisen_parameter": 0.03, "slope_cm-1_per_GPa": 0.0, "kinetic_energy_and_motion": "Al 51%, O 49%"}, {"frequency_cm-1": 228, "symmetry": "Bg", "allowed_in": "Raman", "gruneisen_parameter": 0.65, "slope_cm-1_per_GPa": 1.1, "kinetic_energy_and_motion": "O 71%, Al 29%"}, {"frequency_cm-1": 240, "symmetry": "Bu", "allowed_in": "infrared", "gruneisen_parameter": 0.31, "slope_cm-1_per_GPa": 0.6, "kinetic_energy_and_motion": "O 82%"}, {"frequency_cm-1": 242, "symmetry": "Ag", "allowed_in": "Raman", "gruneisen_parameter": 0.85, "slope_cm-1_per_GPa": 1.6, "kinetic_energy_and_motion": "O 72%, Al 27%"}, {"frequency_cm-1": 265, "symmetry": "Au", "allowed_in": "infrared", "gruneisen_parameter": 0.4, "slope_cm-1_per_GPa": 0.8, "kinetic_energy_and_motion": "O 74%, Al 21%"}, {"frequency_cm-1": 270, "symmetry": "Au", "allowed_in": "infrared", "gruneisen_parameter": 0.05, "slope_cm-1_per_GPa": 0.1, "kinetic_energy_and_motion": "O 43%, Al 29%, Pd 27%"}, {"frequency_cm-1": 272, "symmetry": "Bg", "allowed_in": "Raman", "gruneisen_parameter": -0.16, "slope_cm-1_per_GPa": -0.3, "kinetic_energy_and_motion": "O 51%, Al 49%"}, {"frequency_cm-1": 277, "symmetry": "Ag", "allowed_in": "Raman", "gruneisen_parameter": 0.88, "slope_cm-1_per_GPa": 1.8, "kinetic_energy_and_motion": "O 60%, Al 38%"}, {"frequency_cm-1": 279, "symmetry": "Bu", "allowed_in": "infrared", "gruneisen_parameter": 0.9, "slope_cm-1_per_GPa": 1.9, "kinetic_energy_and_motion": "O 73%, Al 18%"}, {"frequency_cm-1": 280, "symmetry": "Bg", "allowed_in": "Raman", "gruneisen_parameter": 0.31, "slope_cm-1_per_GPa": 0.7, "kinetic_energy_and_motion": "O 53%, Al 47%"}, {"frequency_cm-1": 300, "symmetry": "Ag", "allowed_in": "Raman", "gruneisen_parameter": 0.25, "slope_cm-1_per_GPa": 0.6, "kinetic_energy_and_motion": "O 83%, Al 17%"}, {"frequency_cm-1": 301, "symmetry": "Bu", "allowed_in": "infrared", "gruneisen_parameter": 0.38, "slope_cm-1_per_GPa": 0.9, "kinetic_energy_and_motion": "O 78%, Al 16%"}, {"frequency_cm-1": 305, "symmetry": "Au", "allowed_in": "infrared", "gruneisen_parameter": 0.89, "slope_cm-1_per_GPa": 2.1, "kinetic_energy_and_motion": "O 63%, Al 37%"}, {"frequency_cm-1": 330, "symmetry": "Bg", "allowed_in": "Raman", "gruneisen_parameter": 0.68, "slope_cm-1_per_GPa": 1.7, "kinetic_energy_and_motion": "O 69%, Al 31%"}, {"frequency_cm-1": 331, "symmetry": "Bu", "allowed_in": "infrared", "gruneisen_parameter": 0.39, "slope_cm-1_per_GPa": 1.0, "kinetic_energy_and_motion": "Al 47%, O 44%"}, {"frequency_cm-1": 337, "symmetry": "Bu", "allowed_in": "infrared", "gruneisen_parameter": 0.35, "slope_cm-1_per_GPa": 0.9, "kinetic_energy_and_motion": "O 74%, Al 22%"}, {"frequency_cm-1": 347, "symmetry": "Au", "allowed_in": "infrared", "gruneisen_parameter": 0.27, "slope_cm-1_per_GPa": 0.7, "kinetic_energy_and_motion": "O 63%, Al 36%"}, {"frequency_cm-1": 349, "symmetry": "Ag", "allowed_in": "Raman", "gruneisen_parameter": 0.84, "slope_cm-1_per_GPa": 2.2, "kinetic_energy_and_motion": "O 58%, Al 42%"}, {"frequency_cm-1": 357, "symmetry": "Ag", "allowed_in": "Raman", "gruneisen_parameter": 0.57, "slope_cm-1_per_GPa": 1.6, "kinetic_energy_and_motion": "O 85%"}, {"frequency_cm-1": 359, "symmetry": "Bg", "allowed_in": "Raman", "gruneisen_parameter": 1.56, "slope_cm-1_per_GPa": 4.2, "kinetic_energy_and_motion": "O 51%, Al 48%; stretches Al–O"}, {"frequency_cm-1": 362, "symmetry": "Bu", "allowed_in": "infrared", "gruneisen_parameter": 0.66, "slope_cm-1_per_GPa": 1.8, "kinetic_energy_and_motion": "O 81%, Al 18%"}, {"frequency_cm-1": 364, "symmetry": "Au", "allowed_in": "infrared", "gruneisen_parameter": 0.48, "slope_cm-1_per_GPa": 1.3, "kinetic_energy_and_motion": "Al 51%, O 36%"}, {"frequency_cm-1": 369, "symmetry": "Bu", "allowed_in": "infrared", "gruneisen_parameter": 0.77, "slope_cm-1_per_GPa": 2.2, "kinetic_energy_and_motion": "O 86%"}, {"frequency_cm-1": 374, "symmetry": "Au", "allowed_in": "infrared", "gruneisen_parameter": 0.56, "slope_cm-1_per_GPa": 1.6, "kinetic_energy_and_motion": "O 85%"}, {"frequency_cm-1": 380, "symmetry": "Ag", "allowed_in": "Raman", "gruneisen_parameter": 0.47, "slope_cm-1_per_GPa": 1.4, "kinetic_energy_and_motion": "O 70%, Al 30%"}, {"frequency_cm-1": 395, "symmetry": "Bu", "allowed_in": "infrared", "gruneisen_parameter": 0.41, "slope_cm-1_per_GPa": 1.2, "kinetic_energy_and_motion": "Al 43%, O 40%, Pd 17%"}, {"frequency_cm-1": 398, "symmetry": "Bg", "allowed_in": "Raman", "gruneisen_parameter": 0.61, "slope_cm-1_per_GPa": 1.8, "kinetic_energy_and_motion": "Al 54%, O 46%"}, {"frequency_cm-1": 404, "symmetry": "Ag", "allowed_in": "Raman", "gruneisen_parameter": 0.64, "slope_cm-1_per_GPa": 2.0, "kinetic_energy_and_motion": "Al 61%, O 38%"}, {"frequency_cm-1": 405, "symmetry": "Au", "allowed_in": "infrared", "gruneisen_parameter": 0.39, "slope_cm-1_per_GPa": 1.2, "kinetic_energy_and_motion": "O 50%, Al 48%"}, {"frequency_cm-1": 421, "symmetry": "Bg", "allowed_in": "Raman", "gruneisen_parameter": 0.78, "slope_cm-1_per_GPa": 2.5, "kinetic_energy_and_motion": "O 73%, Al 27%"}, {"frequency_cm-1": 434, "symmetry": "Bu", "allowed_in": "infrared", "gruneisen_parameter": 0.58, "slope_cm-1_per_GPa": 1.9, "kinetic_energy_and_motion": "Al 60%, O 38%"}, {"frequency_cm-1": 437, "symmetry": "Bg", "allowed_in": "Raman", "gruneisen_parameter": 0.38, "slope_cm-1_per_GPa": 1.2, "kinetic_energy_and_motion": "O 73%, Al 27%"}, {"frequency_cm-1": 438, "symmetry": "Ag", "allowed_in": "Raman", "gruneisen_parameter": 0.58, "slope_cm-1_per_GPa": 1.9, "kinetic_energy_and_motion": "O 70%, Al 30%"}, {"frequency_cm-1": 451, "symmetry": "Bu", "allowed_in": "infrared", "gruneisen_parameter": 1.14, "slope_cm-1_per_GPa": 3.9, "kinetic_energy_and_motion": "Al 53%, O 39%; stretches Al–O"}, {"frequency_cm-1": 458, "symmetry": "Au", "allowed_in": "infrared", "gruneisen_parameter": 0.74, "slope_cm-1_per_GPa": 2.5, "kinetic_energy_and_motion": "O 67%, Al 32%"}, {"frequency_cm-1": 486, "symmetry": "Ag", "allowed_in": "Raman", "gruneisen_parameter": 0.69, "slope_cm-1_per_GPa": 2.5, "kinetic_energy_and_motion": "O 73%, Al 27%"}, {"frequency_cm-1": 495, "symmetry": "Au", "allowed_in": "infrared", "gruneisen_parameter": 1.38, "slope_cm-1_per_GPa": 5.2, "kinetic_energy_and_motion": "O 66%, Al 34%; stretches Al–O"}, {"frequency_cm-1": 501, "symmetry": "Bu", "allowed_in": "infrared", "gruneisen_parameter": 1.13, "slope_cm-1_per_GPa": 4.3, "kinetic_energy_and_motion": "Al 70%, O 30%; stretches Al–O"}, {"frequency_cm-1": 512, "symmetry": "Bg", "allowed_in": "Raman", "gruneisen_parameter": 0.76, "slope_cm-1_per_GPa": 3.0, "kinetic_energy_and_motion": "Al 67%, O 33%; stretches Al–O"}, {"frequency_cm-1": 524, "symmetry": "Ag", "allowed_in": "Raman", "gruneisen_parameter": 0.93, "slope_cm-1_per_GPa": 3.7, "kinetic_energy_and_motion": "O 79%, Al 21%"}, {"frequency_cm-1": 525, "symmetry": "Bg", "allowed_in": "Raman", "gruneisen_parameter": 1.49, "slope_cm-1_per_GPa": 6.0, "kinetic_energy_and_motion": "Al 55%, O 45%; stretches Al–O"}, {"frequency_cm-1": 532, "symmetry": "Bu", "allowed_in": "infrared", "gruneisen_parameter": 0.95, "slope_cm-1_per_GPa": 3.8, "kinetic_energy_and_motion": "O 63%, Al 35%"}, {"frequency_cm-1": 539, "symmetry": "Au", "allowed_in": "infrared", "gruneisen_parameter": 0.76, "slope_cm-1_per_GPa": 3.1, "kinetic_energy_and_motion": "Al 67%, O 33%"}, {"frequency_cm-1": 552, "symmetry": "Ag", "allowed_in": "Raman", "gruneisen_parameter": 1.2, "slope_cm-1_per_GPa": 5.0, "kinetic_energy_and_motion": "O 58%, Al 42%; stretches Al–O"}, {"frequency_cm-1": 573, "symmetry": "Bu", "allowed_in": "infrared", "gruneisen_parameter": 1.06, "slope_cm-1_per_GPa": 4.6, "kinetic_energy_and_motion": "Al 52%, O 48%; stretches Al–O"}, {"frequency_cm-1": 574, "symmetry": "Ag", "allowed_in": "Raman", "gruneisen_parameter": 0.97, "slope_cm-1_per_GPa": 4.2, "kinetic_energy_and_motion": "O 92%"}, {"frequency_cm-1": 580, "symmetry": "Au", "allowed_in": "infrared", "gruneisen_parameter": 1.12, "slope_cm-1_per_GPa": 4.9, "kinetic_energy_and_motion": "O 66%, Al 31%; stretches Al–O"}, {"frequency_cm-1": 580, "symmetry": "Bg", "allowed_in": "Raman", "gruneisen_parameter": 1.0, "slope_cm-1_per_GPa": 4.4, "kinetic_energy_and_motion": "O 88%"}, {"frequency_cm-1": 593, "symmetry": "Au", "allowed_in": "infrared", "gruneisen_parameter": 0.78, "slope_cm-1_per_GPa": 3.5, "kinetic_energy_and_motion": "O 55%, Al 35%"}, {"frequency_cm-1": 604, "symmetry": "Bu", "allowed_in": "infrared", "gruneisen_parameter": 0.94, "slope_cm-1_per_GPa": 4.3, "kinetic_energy_and_motion": "O 67%, Pd 17%, Al 16%"}, {"frequency_cm-1": 630, "symmetry": "Bu", "allowed_in": "infrared", "gruneisen_parameter": 1.13, "slope_cm-1_per_GPa": 5.4, "kinetic_energy_and_motion": "Al 63%, O 36%; stretches Al–O"}, {"frequency_cm-1": 630, "symmetry": "Ag", "allowed_in": "Raman", "gruneisen_parameter": 1.03, "slope_cm-1_per_GPa": 4.9, "kinetic_energy_and_motion": "Al 52%, O 48%; stretches Al–O"}, {"frequency_cm-1": 637, "symmetry": "Bg", "allowed_in": "Raman", "gruneisen_parameter": 0.67, "slope_cm-1_per_GPa": 3.2, "kinetic_energy_and_motion": "Al 68%, O 32%; stretches Al–O"}, {"frequency_cm-1": 644, "symmetry": "Bu", "allowed_in": "infrared", "gruneisen_parameter": 1.36, "slope_cm-1_per_GPa": 6.6, "kinetic_energy_and_motion": "O 64%, Al 32%; stretches Al–O"}, {"frequency_cm-1": 651, "symmetry": "Ag", "allowed_in": "Raman", "gruneisen_parameter": 1.08, "slope_cm-1_per_GPa": 5.3, "kinetic_energy_and_motion": "O 97%"}, {"frequency_cm-1": 664, "symmetry": "Bg", "allowed_in": "Raman", "gruneisen_parameter": 1.46, "slope_cm-1_per_GPa": 7.3, "kinetic_energy_and_motion": "O 59%, Al 41%; stretches Al–O"}, {"frequency_cm-1": 665, "symmetry": "Ag", "allowed_in": "Raman", "gruneisen_parameter": 0.79, "slope_cm-1_per_GPa": 4.0, "kinetic_energy_and_motion": "O 50%, Al 50%; stretches Al–O"}, {"frequency_cm-1": 684, "symmetry": "Bu", "allowed_in": "infrared", "gruneisen_parameter": 1.03, "slope_cm-1_per_GPa": 5.3, "kinetic_energy_and_motion": "O 78%, Al 15%"}, {"frequency_cm-1": 697, "symmetry": "Bg", "allowed_in": "Raman", "gruneisen_parameter": 1.28, "slope_cm-1_per_GPa": 6.8, "kinetic_energy_and_motion": "O 78%, Al 22%; stretches Al–O"}, {"frequency_cm-1": 702, "symmetry": "Au", "allowed_in": "infrared", "gruneisen_parameter": 1.27, "slope_cm-1_per_GPa": 6.8, "kinetic_energy_and_motion": "O 78%, Al 21%; stretches Al–O"}, {"frequency_cm-1": 708, "symmetry": "Au", "allowed_in": "infrared", "gruneisen_parameter": 1.35, "slope_cm-1_per_GPa": 7.2, "kinetic_energy_and_motion": "O 71%, Al 27%; stretches Al–O"}, {"frequency_cm-1": 712, "symmetry": "Ag", "allowed_in": "Raman", "gruneisen_parameter": 1.45, "slope_cm-1_per_GPa": 7.8, "kinetic_energy_and_motion": "O 65%, Al 35%; stretches Al–O"}, {"frequency_cm-1": 725, "symmetry": "Ag", "allowed_in": "Raman", "gruneisen_parameter": 1.1, "slope_cm-1_per_GPa": 6.0, "kinetic_energy_and_motion": "O 59%, Al 41%; stretches Al–O"}, {"frequency_cm-1": 726, "symmetry": "Bu", "allowed_in": "infrared", "gruneisen_parameter": 1.22, "slope_cm-1_per_GPa": 6.7, "kinetic_energy_and_motion": "O 67%, Al 31%; stretches Al–O"}, {"frequency_cm-1": 757, "symmetry": "Au", "allowed_in": "infrared", "gruneisen_parameter": 0.97, "slope_cm-1_per_GPa": 5.6, "kinetic_energy_and_motion": "O 80%, Al 19%; stretches Al–O"}, {"frequency_cm-1": 763, "symmetry": "Bg", "allowed_in": "Raman", "gruneisen_parameter": 0.97, "slope_cm-1_per_GPa": 5.6, "kinetic_energy_and_motion": "O 78%, Al 22%; stretches Al–O"}, {"frequency_cm-1": 768, "symmetry": "Bu", "allowed_in": "infrared", "gruneisen_parameter": 0.98, "slope_cm-1_per_GPa": 5.7, "kinetic_energy_and_motion": "O 79%, Al 20%; stretches Al–O"}, {"frequency_cm-1": 804, "symmetry": "Ag", "allowed_in": "Raman", "gruneisen_parameter": 0.89, "slope_cm-1_per_GPa": 5.4, "kinetic_energy_and_motion": "O 78%, Al 22%; stretches Al–O"}, {"frequency_cm-1": 817, "symmetry": "Bg", "allowed_in": "Raman", "gruneisen_parameter": 0.77, "slope_cm-1_per_GPa": 4.8, "kinetic_energy_and_motion": "O 81%, Al 19%; stretches Al–O"}, {"frequency_cm-1": 824, "symmetry": "Au", "allowed_in": "infrared", "gruneisen_parameter": 0.89, "slope_cm-1_per_GPa": 5.5, "kinetic_energy_and_motion": "O 74%, Al 26%; stretches Al–O"}, {"frequency_cm-1": 834, "symmetry": "Ag", "allowed_in": "Raman", "gruneisen_parameter": 0.8, "slope_cm-1_per_GPa": 5.1, "kinetic_energy_and_motion": "O 72%, Al 28%; stretches Al–O"}, {"frequency_cm-1": 836, "symmetry": "Au", "allowed_in": "infrared", "gruneisen_parameter": 1.04, "slope_cm-1_per_GPa": 6.6, "kinetic_energy_and_motion": "O 79%, Al 21%; stretches Al–O"}, {"frequency_cm-1": 847, "symmetry": "Bu", "allowed_in": "infrared", "gruneisen_parameter": 0.71, "slope_cm-1_per_GPa": 4.6, "kinetic_energy_and_motion": "O 75%, Al 24%; stretches Al–O"}, {"frequency_cm-1": 852, "symmetry": "Bg", "allowed_in": "Raman", "gruneisen_parameter": 1.08, "slope_cm-1_per_GPa": 7.0, "kinetic_energy_and_motion": "O 73%, Al 26%; stretches Al–O"}, {"frequency_cm-1": 892, "symmetry": "Bg", "allowed_in": "Raman", "gruneisen_parameter": 0.82, "slope_cm-1_per_GPa": 5.5, "kinetic_energy_and_motion": "O 80%, Al 20%; stretches Al–O"}, {"frequency_cm-1": 912, "symmetry": "Ag", "allowed_in": "Raman", "gruneisen_parameter": 0.77, "slope_cm-1_per_GPa": 5.3, "kinetic_energy_and_motion": "O 79%, Al 21%; stretches Al–O"}, {"frequency_cm-1": 935, "symmetry": "Bu", "allowed_in": "infrared", "gruneisen_parameter": 0.75, "slope_cm-1_per_GPa": 5.3, "kinetic_energy_and_motion": "O 78%, Al 22%; stretches Al–O"}, {"frequency_cm-1": 938, "symmetry": "Au", "allowed_in": "infrared", "gruneisen_parameter": 0.75, "slope_cm-1_per_GPa": 5.3, "kinetic_energy_and_motion": "O 77%, Al 23%; stretches Al–O"}], "bulk_modulus_GPa": 132, "percent_change_of_axes_for_1_percent_of_volume": {"a": 0.41, "b": 0.31, "c": 0.3}}, "ground_state": {"method": "r²SCAN", "program": "dft", "energy_above_hull_meV_per_atom": 0, "magnetic_order": "none"}, "notes_on_the_results": {"notes": ["A separate calculation of its harmonic spectrum, by frozen waves, found no imaginary mode at its own wavevectors."]}, "run_times": {"this_property": ["r²SCAN relaxation in a fixed cell, 7 runs (34 atoms, 96 k-points): from 20 s (3 steps) to 94 s (5 steps) on 16 vCPUs, summing to 6.6 min.", "r²SCAN DFPT Γ-point phonons with their ground state, 3 runs (34 atoms, 40 k-points): 1.9 to 3.4 min each on 16 vCPUs (Intel Xeon), summing to 8.2 min.", "Together these used 3.9 vCPU-hours."]}}